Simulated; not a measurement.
{"formula": "FeCr2O4", "space_group": "I4_1/amd", "property": "orbital make-up of the electronic states", "method": {"name": "r²SCAN+U (U = 2.5 eV on Fe and 1 eV on Cr), with Löwdin's projections of the states", "program": "our DFT code", "known_error": "In our tests on eleven compounds of Cr to Ni, VASP's U, which acts on other orbitals than our DFT code's, gave the d states 1 to 9 points more of the valence edge, in one made the lowest empty state another band's, and moved the d states' centre up by up to 0.4 eV and the anion's p down by up to 0.6 in the five where those were compared, while another choice of orbitals often changes a share by 10 to 60% of itself."}, "notes": ["Our DFT code projects the states on free atoms' orbitals, made orthogonal by Löwdin's method, and our own script averages over energy, so counts and shares are approximate.", "A shell's centre is the mean energy of the middle 80% of its filled states, over all its element's atoms, and its marks are the means around their 10% and 90% points. Its count includes its share of the bonds, so a formally empty shell has one too.", "What a shell has below the lowest energy that is counted, as in the 2s bands of N, O and F, is left out, so its count can be short.", "Energies are from the valence-band top, and states are counted down to −12 eV. A shell may have gaps between its marks, so its centre is a mean and needn't be a level. Weight in a distant band can pull a mark far out, and the centre too.", "The U lowers the filled states of the shell that it acts on and raises the empty ones, so these figures depend on its size.", "The shares of the highest filled and the lowest empty state are means over any states that are degenerate with them. Those within 0.3 eV can differ, since a flatter band nearby can outweigh that state.", "The rest of the states lies in shells that aren't named, such as most elements' outer s, or in no orbital, as between the atoms. Most metals' empty p shells aren't projected on, so their neighbours' counts and shares take in part of that weight.", "The remaining notes are on the crystal's structure and ground state.", "In our tests on oxides, the gap in r²SCAN with a U missed measured ones by 0.5 eV on average, and was about as often too wide as too narrow.", "r²SCAN+U can choose the wrong magnetic order, or give one to a crystal that really has none.", "With a U, an order of the d orbitals can distort a crystal far more than it really does."], "caution": "The crystal's structure or ground state is in some doubt; see the notes after the results.", "values": {"filled_shells": {"Fe 3d": {"electrons_per_atom": 6.2, "centre_eV": -3.6, "lower_mark_eV": -6.3, "upper_mark_eV": -0.6}, "Cr 3d": {"electrons_per_atom": 4.1, "centre_eV": -2.98, "lower_mark_eV": -6.3, "upper_mark_eV": -1.1}, "O 2p": {"electrons_per_atom": 5.1, "centre_eV": -4.61, "lower_mark_eV": -6.6, "upper_mark_eV": -2.1}}, "shares_within_0.3_eV_of_the_valence_band_top_percent": {"Fe 3d": 79, "O 2p": 12, "Cr 3d": 8, "the rest": 1}, "shares_within_0.3_eV_of_the_conduction_band_bottom_percent": {"Cr 3d": 58, "Fe 3d": 17, "O 2p": 8, "the rest": 16}, "shares_of_the_highest_filled_state_percent": {"Fe 3d": 74, "O 2p": 18, "Cr 3d": 8, "the rest": 1}, "shares_of_the_lowest_empty_state_percent": {"Cr 3d": 60, "Fe 3d": 13, "O 2p": 6, "the rest": 21}, "other_spins_edge_below_the_valence_band_top_eV": 1.33, "other_spins_edge_above_the_conduction_band_bottom_eV": 0.18, "top_and_bottom_have_opposite_spins": false}, "structure": {"origin_choice": 2, "cell": {"a": 5.895, "c": 8.522}, "sites": [["Fe", "4a", 0, 0.75, 0.125], ["Cr", "8d", 0, 0, 0.5], ["O", "16h", 0, 0.0228, 0.2658]], "relaxed_in": "r²SCAN+U (U = 2.5 eV on Fe and 1 eV on Cr)", "starting_structure": "a measured one from the Crystallography Open Database"}, "ground_state": {"method": "r²SCAN+U", "program": "our DFT code", "energy_above_hull_meV_per_atom": 0, "magnetic_order": "ferrimagnetic"}, "notes_on_the_results": {"notes": ["The remaining notes are on the crystal's structure and ground state.", "The crystal's relaxation began in space group Fd-3m with 14 atoms in the primitive cell, and didn't keep that symmetry.", "Learned potentials relaxed some other structures of this formula and put them higher, and DFT didn't calculate them, so one may still be lower.", "The lowest calculated mixture of competing phases rests on the fitted energy of Fe, with which that metal's compounds are usually off by 0.1 eV for each of its atoms, and seldom by over 0.3. Alloys and other metal-rich compounds of Fe are left out in r²SCAN+U, and one of them might lower the mixture.", "The electrons with a U may settle in several states, and this is the lowest that a search found in this cell."]}, "run_times": {"this_property": ["Our DFT code, r²SCAN+U single point with density of states (14 atoms, 6×6×6 k-mesh, 13×13×13 k-mesh for the density of states, spin-polarised): 22 s on 16 vCPUs (AMD EPYC)."]}}